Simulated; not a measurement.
{"formula": "La3Ga3Al2", "space_group": "Cmcm", "property": "optical response and colour of a metal", "method": {"name": "r²SCAN", "program": "dft", "known_error": "In our tests on 21 metals, its reflectance near 633 nm missed the measured one by 4 percentage points in the median, but by 19 to 28 in copper, TiN and AuAl₂, and in an earlier test by 38 in VN."}, "notes": ["The spectrum is that of independent particles, without local fields or spin–orbit coupling. The free electrons' damping isn't calculated, but taken as 0.1 eV. The transitions between bands are smeared by 0.1 eV, and their lifetimes, which would smooth peaks and dips, are left out.", "A reflectance is a flat surface's at normal incidence, and the colour is that of its mirror reflection in daylight. They and ε are means over polarisations. The film is free-standing and has that mean ε, and the sunlight is AM1.5G. The sphere is far smaller than the wavelength, and a value for a range is a mean over photon energy.", "r²SCAN misplaces the f levels of La, so the transitions from or to them are unreliable.", "The lowest plasmon is taken as the first energy at which ε₁ rises through zero with an ε₂ under 2, or under 5 if that zero is sharp. The strongest peak of energy loss can lie far higher. Over 8 eV ε₁ often grazes zero, so the plasmon can be many eV wide, and another zero could have counted. Its energy hasn't been tested against measurement."], "caution": "The crystal's structure or ground state is in some doubt; see the notes after the results.", "values": {"unscreened_plasma_energy_of_free_electrons_eV": 2.23, "least_unscreened_plasma_energy_over_polarisations_eV": 1.87, "polarisation_of_plasmon_and_onset": "along a", "lowest_plasmon_eV": 12.68, "interband_onset_eV": null, "reflectance_percent": {"450 nm": 49, "550 nm": 50, "633 nm": 51, "650 nm": 51}, "permittivity_at_633_nm": {"ε1": 1.1, "ε2": 19}, "interband_ε2": {"0.5 eV": 61, "0.75 eV": 40, "1 eV": 30, "1.25 eV": 23, "1.5 eV": 21, "2 eV": 18, "3 eV": 13, "5 eV": 8.8}, "colour_CIELAB": {"L*": 76, "a*": 0, "b*": 1, "C*": 1}, "sunlight_absorbed_by_an_opaque_piece_percent": 46, "daylight_through_a_10_nm_film_percent": 26, "width_of_hyperbolic_range_eV": 0.0, "absorption_of_a_small_sphere_in_water_um2_per_um3": {"400 to 700 nm": 16, "700 to 1350 nm": 6.0}, "mean_interband_ε2_from_800_to_2500_nm": 33}, "structure": {"cell": {"a": 4.352, "b": 11.707, "c": 16.085}, "sites": [["La", "4c", 0, 0.0456, 0.25], ["La", "8f", 0, 0.3508, 0.0942], ["Ga", "4c", 0, 0.7729, 0.25], ["Ga", "8f", 0, 0.0758, 0.0526], ["Al", "8f", 0, 0.357, 0.6171]], "relaxed_in": "r²SCAN", "starting_structure": "a calculated one from the Alexandria database"}, "ground_state": {"method": "r²SCAN", "program": "dft", "energy_above_hull_meV_per_atom": 46, "magnetic_order": "none"}, "notes_on_the_results": {"notes": ["The free electrons' plasma energy is 2.23 eV (2.5 along a, 1.9 along b and 2.2 along c). The plasmon is given for light polarised along a, where the crystal conducts best. That polarisation's ε₁ first rises through zero at 0.38 eV, but with an ε₂ of 78 that is too damped to count as a plasmon. The lowest zero that is sharp, or has little loss, is the plasmon at 12.68 eV.", "For light polarised along a, the ε₂ of the transitions between bands is already over 1 at 0.3 eV, the lowest energy that is looked at, so no onset is given. A clear window, in which it stays under 1 just above the plasmon, is looked for only where the plasmon lies under 5 eV.", "At 633 nm, by axis, ε is 3.4 + 18i along a, 2.8 + 16i along b and −2.9 + 22i along c. Depending on the polarisation, it reflects 49% along a, 47% along b and 58% along c, a contrast of 11 points.", "The absorption of a small sphere of it in water has no strong, clear peak between 0.5 and 5 eV, but rises to 60 μm² per μm³ by 5 eV. The sphere's plasmon needs ε₁ near −3.5 and a small ε₂.", "From 3.56 eV to 4.50 eV, ε₁ is negative for one polarisation and positive for another, and that is the widest of several such stretches. But to count as hyperbolic it has to be larger in size than ε₂ in both, and no such range is 0.05 eV wide. Within that stretch it comes nearest at 3.84 eV, where ε is −1.4 + 8.3i along a, 1.5 + 9.3i along b and 0.52 + 9.0i along c.", "The remaining notes are on the crystal's structure and ground state.", "Another structure of this formula, one from Alexandria in space group Cmcm too but with its atoms arranged differently, lies 5 meV per atom below the crystal."]}, "run_times": {"this_property": ["r²SCAN single point with independent-particle optics (16 atoms, 160 k-points, 40-point k-mesh for the optics, 265 bands, k·p interpolation between the k-points): 48 s on 16 vCPUs (AMD EPYC)."]}}